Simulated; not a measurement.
{"formula": "MgAu6Ga", "space_group": "P4/mmm", "property": "electric field gradients and quadrupole couplings", "method": {"name": "r²SCAN", "program": "dft", "known_error": "These runs use's own PAW data, which differ from the ground state's."}, "notes": ["The gradients are for atoms at rest. Vzz is the tensor's principal value of largest size. A coupling is the size of eQVzz/h, for the isotope's tabulated quadrupole moment Q (Stone, IAEA, INDC(NDS)-0833, 2021). A site's number counts its element's sites in the structure's order.", "Spin–orbit coupling is left out, which can move the gradients at and beside Au. In our tests it moved some heavy elements' by next to nothing, and Bi's in Bi₂Se₃ by over half."], "caution": "Some of these results are doubtful; see the notes after them.", "structure": {"cell": {"a": 4.068, "c": 8.341}, "sites": [["Mg", "1a", 0, 0, 0], ["Au", "1c", 0.5, 0.5, 0], ["Au", "1d", 0.5, 0.5, 0.5], ["Au", "4i", 0, 0.5, 0.2486], ["Ga", "1b", 0, 0, 0.5]], "relaxed_in": "r²SCAN", "starting_structure": "a calculated one from the Alexandria database"}, "values": {"sites": {"Mg": {"Vzz_1e21_V_per_m2": 0.02}, "Au1": {"Vzz_1e21_V_per_m2": -9.17, "asymmetry": 0.0, "Vzz_axis": "along c", "isotope": "197Au", "quadrupole_coupling_size_MHz": 121, "highest_NQR_line_MHz": 60.7}, "Au2": {"Vzz_1e21_V_per_m2": -10.8, "asymmetry": 0.0, "Vzz_axis": "along c", "isotope": "197Au", "quadrupole_coupling_size_MHz": 143, "highest_NQR_line_MHz": 71.6}, "Au3": {"Vzz_1e21_V_per_m2": -8.51, "asymmetry": 0.09, "Vzz_axis": "at right angles to c", "isotope": "197Au", "quadrupole_coupling_size_MHz": 113, "highest_NQR_line_MHz": 56.3}, "Ga": {"Vzz_1e21_V_per_m2": 0.18, "asymmetry": 0.0, "isotope": "69Ga", "quadrupole_coupling_size_MHz": 0.752, "highest_NQR_line_MHz": 0.376}}}, "ground_state": {"method": "r²SCAN", "program": "dft", "energy_above_hull_meV_per_atom": 64, "magnetic_order": "none"}, "notes_on_the_results": {"notes": ["By Löwdin's projections in the DFT code, Au1's d orbitals hold 9.78 electrons, and dxy + dx²−y² − (dxz + dyz)/2 − dz² is +0.02, with z along the axis of Vzz; Au2's d orbitals hold 9.71 electrons, and dxy + dx²−y² − (dxz + dyz)/2 − dz² is −0.05, with z along the axis of Vzz; Au3's d orbitals hold 9.75 electrons, and dxy + dx²−y² − (dxz + dyz)/2 − dz² is 0.00, with z along the axis of Vzz. These counts move charge from anions to cations, so they compare only between sites with like neighbours, and to about 0.03 electron. A positive imbalance makes Vzz more positive, but uneven p orbitals, which aren't counted, often outweigh it.", "The gradient at Au1, Au2 and Au3 is less sure than the known error says. Those of linear gold(I) were 11 to 38% too small, and those of square-planar gold(III) up to 1.9 mm/s off, most of all where the measured one is near zero.", "At Mg and Ga, a coarser mesh of k-points may change the gradient by up to a quarter, or by 0.04 × 10²¹ V/m² where it is small.", "At Mg the asymmetry comes out as 0.00, and 25Mg's coupling and highest NQR line as 0.086 and 0.026 MHz. Only Vzz is given as a value, and it shows only that the gradient is near zero, since in a metal so small a one may be mostly the k-mesh's noise."]}, "run_times": {"this_property": ["r²SCAN single point with electric field gradients (8 atoms, 2,744 k-points): 2.1 min on 4 vCPUs (Intel Xeon).", "r²SCAN single point with electric field gradients on a coarser k-mesh as a check (8 atoms, 1,280 k-points): 31 s on 4 vCPUs (Intel Xeon).", "r²SCAN single point (8 atoms, 648 k-points): 23 s on 4 vCPUs (AMD EPYC).", "Together these used 12 vCPU-minutes."]}}